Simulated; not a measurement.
{"formula": "Sb2S3", "space_group": "Pnma", "property": "the optical frequencies, with the atoms that move in each", "method": {"name": "lattice dynamics at Γ, starting from the crystal as relaxed in optB86b-vdW", "program": "VASP 6.6.1", "run_in": "optB86b-vdW", "as_run": ["VASP calculated the vibrations at Γ from displacements in optB86b-vdW, for the relaxed crystal."], "in_general": "The harmonic frequencies at the zone centre of the primitive cell are calculated in the ground state's own method and magnetic order, for a metal or an insulator. They leave out the longitudinal shift, anharmonicity and the rest of the zone, so they can't show that a crystal is stable. Against 15 or more crystals' measurements, r²SCAN's and HSE06's highest frequency was typically 2 or 3% off, more if soft. Our DFT code gives the force constants, or VASP the forces on displaced atoms, from which our own scripts take them. The scripts impose the crystal's symmetry and the acoustic sum rule, and find the modes."}, "notes": ["VASP calculated the vibrations at Γ from displacements in optB86b-vdW, for the relaxed crystal."], "values": {"lowest_optical_vibration_at_Γ_in_cm⁻¹": 24, "highest_vibration_at_Γ_without_the_longitudinal_shift_in_cm⁻¹": 322}, "structure": {"cell": {"a": 11.365, "b": 3.865, "c": 11.081}, "sites": [["Sb", "4c", 0.0241, 0.25, 0.1731], ["Sb", "4c", 0.3486, 0.25, 0.9648], ["S", "4c", 0.05, 0.25, 0.6259], ["S", "4c", 0.209, 0.25, 0.307], ["S", "4c", 0.3753, 0.25, 0.5588]], "relaxed_in": "optB86b-vdW", "starting_structure": "a measured one from the Crystallography Open Database"}, "notes_on_the_results": {"notes": ["Optical vibrations at Γ in cm⁻¹, each with the element that has the largest share of its kinetic energy: 24 (81% Sb), 34 (80% Sb), 41 (97% Sb), 44 (97% Sb), 46 (87% Sb), 47 (76% Sb), 51 (89% Sb), 54 (91% Sb), 55 (91% Sb), 62 (90% Sb), 62 (90% Sb), 65 (76% Sb), 72 (84% Sb), 72 (81% Sb), 76 (56% Sb), 83 (56% Sb), 92 (79% Sb), 100 (84% Sb), 111 (82% Sb), 112 (72% S), 118 (90% Sb), 123 (55% S), 124 (82% S), 125 (85% Sb), 129 (67% S), 159 (97% S), 159 (97% S), 179 (99% S), 186 (96% S), 186 (99% S), 188 (96% S), 194 (93% S), 198 (94% S), 199 (86% S), 201 (98% S), 201 (85% S), 203 (99% S), 214 (92% S), 216 (91% S), 224 (95% S), 226 (95% S), 239 (84% S), 242 (89% S), 248 (81% S), 249 (86% S), 249 (87% S), 254 (89% S), 263 (85% S), 278 (85% S), 279 (93% S), 285 (88% S), 292 (89% S), 294 (85% S), 294 (84% S), 296 (84% S), 307 (79% S), 322 (80% S). In a polar crystal these are the transverse frequencies.", "Each element's frequency in cm⁻¹, if one of its atoms moved in every primitive cell, all in step, with the other atoms held, as a root mean square over sites and directions: Sb 117 and S 216. That leaves out the forces between an atom and its own copies, the nearest 3.9 Å away, so an atom that moved alone could be far faster. The root mean square of all the frequencies at Γ, with the three acoustic ones as zero, is 183 cm⁻¹."]}, "run_times": {"this_calculation": ["VASP, optB86b-vdW forces in one displaced cell for Γ phonons, 40 runs (20 atoms): from 6.2 min (48 k-points) to 2.2 h (216 k-points) on 16 vCPUs, summing to 14 h."]}}